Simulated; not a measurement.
{"formula": "CuP10", "space_group": "P-1", "property": "Seebeck coefficient against doping and temperature", "of": {"carriers": "electrons"}, "method": {"name": "Boltzmann equation at a constant relaxation time, on r²SCAN's bands with spin–orbit coupling and without rVV10", "program": "The DFT code and BoltzTraP2 26.3.1", "known_error": "In our only tests with gaps over 1 eV in r²SCAN, on three oxides and TiCoSb, whose gaps reach 2.2 eV, it fell short of all 14 measured coefficients, typically by a third. Our checks add no k-points between the lines that a note describes, so a value can occasionally be off by several times what they show, above all where many bands cross near an edge, as in a supercell."}, "notes": ["Each mass is that of one parabolic band with as many electrons and the same conductivity or Seebeck coefficient. Those are of the electrons alone, and count the undoped crystal's own among them.", "The values without an axis are for grains of all orientations side by side. In so low a symmetry the axes are the conductivity's principal ones, which are found anew at each doping and temperature.", "While one sign of carrier conducts, the coefficient depends on how the relaxation time changes with energy, and not on its length. The second set of values has scattering in proportion to the density of states, which in doped crystals missed measurements by more, nearly always falling short, and sometimes had the wrong sign.", "The highest power factor is sought among the dopings of 10¹⁷ to 10²¹ per cm³ that give the coefficient the carriers' own sign, and leave the Fermi level within 0.5 eV of the gap.", "Doping only moves the Fermi level in the static crystal's bands, which is crude at 10²¹ per cm³. Phonon drag and polarons are left out, and whether the crystal can be so doped or so heated isn't calculated.", "The remaining notes are on the crystal's structure and ground state.", "The gap in r²SCAN+rVV10 is typically 20 to 30% too narrow, by our tests."], "caution": "Some of these results are doubtful; see the notes after them.", "values": {"net_doping_per_cm3": [1e+18, 1e+19, 1e+20, 1e+21], "seebeck_coefficient_microvolt_per_K": {"300 K": [-547, -350, -163, -39], "600 K": [-630, -432, -238, -75], "900 K": [-621, -482, -287, -109]}, "seebeck_coefficient_with_scattering_by_density_of_states_microvolt_per_K": {"300 K": [-492, -296, -116, -3], "600 K": [-576, -378, -185, -23], "900 K": [-582, -427, -232, -52]}, "seebeck_coefficient_by_axis_microvolt_per_K": {"best conducting": {"300 K": [-557, -360, -174, -36], "600 K": [-639, -441, -246, -74], "900 K": [-629, -487, -291, -108]}, "second": {"300 K": [-535, -338, -148, -39], "600 K": [-611, -413, -218, -67], "900 K": [-580, -465, -270, -100]}, "third": {"300 K": [-539, -342, -156, -52], "600 K": [-633, -435, -243, -90], "900 K": [-657, -491, -297, -122]}}, "conductivity_over_relaxation_time_1e18_per_ohm_m_s": {"300 K": [0.045, 0.45, 4.2, 23], "600 K": [0.034, 0.34, 3.2, 21], "900 K": [0.028, 0.25, 2.4, 18]}, "conductivity_over_relaxation_time_by_axis_1e18_per_ohm_m_s": {"best conducting": {"300 K": [0.069, 0.69, 6.6, 44], "600 K": [0.057, 0.56, 5.4, 38], "900 K": [0.048, 0.44, 4.2, 31]}, "second": {"300 K": [0.043, 0.42, 3.8, 15], "600 K": [0.028, 0.28, 2.6, 14], "900 K": [0.022, 0.19, 1.8, 12]}, "third": {"300 K": [0.023, 0.23, 2.1, 11], "600 K": [0.017, 0.17, 1.6, 11], "900 K": [0.014, 0.13, 1.3, 9.6]}}, "undoped_seebeck_coefficient_microvolt_per_K": {"600 K": -340, "900 K": -207}, "undoped_seebeck_coefficient_with_scattering_by_density_of_states_microvolt_per_K": {"600 K": -573, "900 K": -285}, "undoped_seebeck_coefficient_by_axis_microvolt_per_K": {"best conducting": {"600 K": -198, "900 K": -132}, "second": {"600 K": -365, "900 K": -160}, "third": {"600 K": -953, "900 K": -673}}, "undoped_conductivity_over_relaxation_time_1e18_per_ohm_m_s": {"600 K": 0.00018, "900 K": 0.011}, "undoped_conductivity_over_relaxation_time_by_axis_1e18_per_ohm_m_s": {"best conducting": {"600 K": 0.00031, "900 K": 0.019}, "second": {"600 K": 0.00016, "900 K": 0.0091}, "third": {"600 K": 6.6e-05, "900 K": 0.0039}}, "undoped_carriers_of_each_sign_per_cm3": {"600 K": 3400000000000000.0, "900 K": 2.6e+17}, "fermi_level_above_the_conduction_band_bottom_eV": {"300 K": [-0.1, -0.04, 0.04, 0.19], "600 K": [-0.26, -0.14, -0.02, 0.17], "900 K": [-0.45, -0.27, -0.09, 0.14]}, "conductivity_mass_in_electron_masses": {"300 K": [0.63, 0.63, 0.67, 1.2], "600 K": [0.83, 0.84, 0.88, 1.4], "900 K": [1.1, 1.1, 1.2, 1.6]}, "seebeck_mass_in_electron_masses": {"300 K": [1.5, 1.5, 1.5, 1.3], "600 K": [1.4, 1.4, 1.4, 1.3], "900 K": [1.4, 1.4, 1.4, 1.3]}, "highest_power_factor_over_relaxation_time_1e10_W_per_m_K2_s": {"300 K": 11, "600 K": 20, "900 K": 26}, "doping_at_that_power_factor_per_cm3": {"300 K": 1e+20, "600 K": 2e+20, "900 K": 4e+20}, "seebeck_coefficient_at_that_power_factor_microvolt_per_K": {"300 K": -160, "600 K": -174, "900 K": -181}, "gap_of_these_bands_eV": 1.16}, "structure": {"cell": {"a": 7.114, "b": 11.495, "c": 11.83, "alpha": 68.08, "beta": 83.5, "gamma": 84.02}, "sites": [["Cu", "2i", 0.2294, 0.1176, 0.468], ["Cu", "2i", 0.2262, 0.823, 0.7524], ["P", "2i", 0.0542, 0.3203, 0.9201], ["P", "2i", 0.0547, 0.5482, 0.6916], ["P", "2i", 0.0619, 0.8305, 0.462], ["P", "2i", 0.0672, 0.1018, 0.2005], ["P", "2i", 0.1626, 0.8968, 0.2638], ["P", "2i", 0.1672, 0.6307, 0.5004], ["P", "2i", 0.1725, 0.1276, 0.0086], ["P", "2i", 0.1848, 0.355, 0.7338], ["P", "2i", 0.2258, 0.4393, 0.9776], ["P", "2i", 0.2491, 0.2044, 0.259], ["P", "2i", 0.2504, 0.9054, 0.5453], ["P", "2i", 0.239, 0.6117, 0.795], ["P", "2i", 0.4796, 0.4271, 0.2918], ["P", "2i", 0.4892, 0.6497, 0.0567], ["P", "2i", 0.4766, 0.9063, 0.2677], ["P", "2i", 0.4881, 0.1594, 0.5327], ["P", "2i", 0.4794, 0.6381, 0.5127], ["P", "2i", 0.4849, 0.1471, 0.0131], ["P", "2i", 0.4925, 0.8862, 0.7923], ["P", "2i", 0.5002, 0.6278, 0.2487]], "relaxed_in": "r²SCAN+rVV10", "starting_structure": "a calculated one from the Materials Project"}, "ground_state": {"method": "r²SCAN+rVV10", "program": "dft", "energy_above_hull_meV_per_atom": 0, "magnetic_order": "none"}, "notes_on_the_results": {"notes": ["The undoped crystal's own electrons and holes change the coefficient by 10 μV/K or more up to 10¹⁸ per cm³ at 900 K, and the second set's often at heavier doping and lower temperature too. Those values hang on the gap, and on giving electrons and holes the same relaxation time. r²SCAN usually makes a gap too narrow. HSE06 gives these bands a gap of 1.67 eV.", "The bands have a gap of 1.16 eV, against a gap of 1.16 eV without spin–orbit coupling.", "Within 0.3 eV of their bottom, the conduction bands have minima at a point near k = (0.35, 0.14, −0.36) (2 valleys), at a point near k = (0.32, −0.42, 0.06) (2 valleys, 0.01 eV higher), at a point near k = (0.27, 0.39, −0.14) (2 valleys, 0.16 eV higher) and at a point near k = (0.25, −0.11, 0.25) (2 valleys, 0.28 eV higher). Here k is in the reciprocal axes of the conventional cell. Valleys with a barrier of under 15 meV between them count as one. Where two bands cross, the interpolation can make the crossing look like a valley.", "The sums count the calculated bands' states within 1.2 eV of the band edges, with BoltzTraP2's limit on the Fermi function's argument (fd._FD_XMAX) set to 60. For the second set, our script finds the mean squared velocity at each energy in bins of 0.005 meV, on up to eight randomly shifted k-meshes.", "BoltzTraP2 interpolated the bands from 1,204 k-points that symmetry leaves distinct, and misses further points near the edges by about 2 meV. The crystal's lattice planes lie up to 10.9 Å apart, so each k-point near a band edge was put on a line of 12 across the zone, at right angles to those planes. As a check, the sums were repeated with lines of half as many, and with a Fourier series that is smoother from one line to the next, each time with other random shifts. That changes the given tables of Seebeck coefficients and conductivities by 4% or less, with a coefficient's size taken as at least 86 μV/K and at most 500.", "The undoped values hang on the gap, and the coefficient above all on the assumption that electrons and holes have the same relaxation time. At 600 K they hold only for a perfect crystal, since a real one's defects can outnumber so few carriers. At 300 K so few carriers cross the gap that they aren't given."]}, "run_times": {"this_property": ["r²SCAN single point, 2 runs (44 atoms): 15 s (12 k-points) and 27 s (54 k-points) on 16 vCPUs (AMD EPYC).", "r²SCAN single point with band energies, 3 runs (44 atoms, 12 k-points): from 28 s (bands at 45 k-points) to 51 s (bands at 84 k-points) on 16 vCPUs (AMD EPYC), summing to 1.9 min.", "r²SCAN+SOC single point with band energies, 6 runs (44 atoms, 12 k-points): from 69 s (bands at 28 k-points) to 6.7 min (bands at 90 k-points) on 16 vCPUs (Intel Xeon), summing to 24 min.", "r²SCAN+SOC single point with band energies, 6 runs (44 atoms, 12 k-points): from 4.2 min (bands at 120 k-points) to 24 min (bands at 121 k-points) on 16 vCPUs (Intel Xeon), summing to 68 min.", "BoltzTraP2, band interpolation and Boltzmann transport, 3 runs (44 atoms, 27 bands): from 18 s to 26 s (both of those: 1,204 irreducible k-points) on 4 vCPUs, summing to 62 s.", "BoltzTraP2, band interpolation and search for valleys (44 atoms, 27 bands, 486 irreducible k-points): 3 s on 4 vCPUs (Intel Xeon).", "Together these used 25 vCPU-hours."]}}